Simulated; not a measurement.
{"formula": "Ba2CaBi2", "space_group": "Cmc2_1", "property": "point defect", "of": {"defect": "O on Bi's site", "site": ["Bi", "4a", 0, 0.1762, 0.7428]}, "method": {"name": "r²SCAN+rVV10 supercell at one k-point, searched from several starting structures in PBEsol, corrected for its size, and set against HSE06's band edges", "program": "VASP 6.6.1, with our DFT code for the band edges and the permittivity, and pydefect 0.10.1 for the correction"}, "notes": ["Charges from +1 to −1 were calculated, in a supercell of 50 atoms whose images lie 13.2 Å apart. There, at one mean-value k-point, away from Γ, VASP relaxed twelve defect structures with PBEsol, and then, with r²SCAN+rVV10, the best at each charge that the defect held. A relaxation stops, often at its first step in the second functional, once it is predicted to gain under 4 meV more in the first or 8 meV in the second, and that gain is counted. One that runs out of steps may have up to 50 meV left. The size correction (after Kumagai and Oba) uses a static permittivity of 14.4 to 15.3 by axis. Of two sites it is on the one that is lowest at a charge of +1, by 0.84 eV in PBEsol. Its other charges were started only there, and on another site its levels may differ.", "O₂ is taken as no richer than at 1000 K and 1 bar, and all else is at 0 K.", "The remaining notes are on the crystal's structure and ground state.", "Without spin–orbit coupling, the gap in r²SCAN+rVV10 of a compound of Pb, Bi or Po can be far wider than the real one, as it is in PbTe and Bi₂Te₃.", "With spin–orbit coupling a gap in r²SCAN+rVV10 is usually too narrow, so it needn't be nearer the real one than the gap without."], "caution": "Some of these results are doubtful; see the notes after them.", "structure": {"cell": {"a": 5.169, "b": 19.292, "c": 8.694}, "sites": [["Ba", "4a", 0, 0.0361, 0], ["Ba", "4a", 0, 0.2018, 0.3338], ["Ca", "4a", 0, 0.404, 0.1521], ["Bi", "4a", 0, 0.1762, 0.7428], ["Bi", "4a", 0, 0.438, 0.7903]], "relaxed_in": "r²SCAN+rVV10", "starting_structure": "a calculated one from the Alexandria database"}, "values": {"host_band_gap_eV": 1.36, "stable_charges": [1, 0], "transition_levels": [{"charges": "+1/0", "above_valence_band_eV": 0.98, "below_conduction_band_eV": 0.38}], "formation_energy_with_fermi_level_at_valence_band_top_eV": {"+1": 1.23, "0": 2.21, "-1": 3.84}, "formation_energy_with_fermi_level_in_mid_gap_eV": 1.91, "growth_for_these_energies": {"favours_the_defect": "most", "chemical_potentials_from_elements_at_0_K_eV": {"O": -6.16, "Bi": -1.7}, "in_equilibrium_with": ["solid Ba₃Bi₂ (structure by analogy)", "solid BaCa₂Bi₂ (structure by analogy)", "solid Ba₅Bi₃ from the Materials Project", "solid Ba₂Ca₂Bi₂O from OQMD"]}, "unpaired_electrons": {"+1": 0, "0": 1}, "capture_of_a_carrier": {"charge_before": 0, "captures": "hole", "zero_phonon_line_eV": 0.98, "relaxation_energy_eV": 0.39, "mean_phonon_energy_meV": 22, "huang_rhys_factor": 17.3, "classical_barrier_to_nonradiative_capture_eV": 0.22, "emission_peak_if_radiative_eV": 0.59, "emission_width_at_300_K_eV": 0.34}}, "ground_state": {"method": "r²SCAN+rVV10", "program": "our DFT code", "energy_above_hull_meV_per_atom": 1, "magnetic_order": "none"}, "notes_on_the_results": {"notes": ["Aligned by the mean electrostatic potential, HSE06's valence-band top lies 0.15 eV below r²SCAN+rVV10's, and its conduction-band bottom 0.11 eV above r²SCAN+rVV10's, whose gap is 1.11 eV with the supercell's settings. These values leave out spin–orbit coupling, which narrows the ground state's gap by 0.37 eV. Unless it is said below, a deep level stays put while those edges move, so its depth changes by that edge's shift.", "No negative state was found to be stable in the gap (though the crossing (0/−1) lies only 0.26 eV inside the conduction band).", "At a charge of +1, it has 2 Ca at 2.17 Å and 2 Ba at 2.57 to 3.02 Å, where Bi had 2 Ca at 3.11 Å and 4 Ba at 3.51 to 3.59 Å (of which 3 Ba are now 4.67 to 5.20 Å away), and lies 1.7 Å off the site, and one Ba atom has moved 1.0 Å away from the defect's site. At a charge of 0, with one unpaired electron and 45% of the atoms' spin on one O, two Ba and one Ca, it has 2 Ca at 2.17 Å and 2 Ba at 2.56 to 2.70 Å, where Bi had 2 Ca at 3.11 Å and 4 Ba at 3.51 to 3.59 Å (of which 3 Ba are now 4.59 to 5.32 Å away), and lies 2.0 Å off the site, and one Ba atom has moved 0.8 Å away from the defect's site.", "At a charge of −1 it or the atoms near it can rearrange, but the best such structure that was found misses being stable by 0.26 eV where it comes nearest: it has 2 Ca at 2.15 Å and 2 Ba at 2.62 to 2.73 Å, where Bi had 2 Ca at 3.11 Å and 4 Ba at 3.51 to 3.59 Å (of which 3 Ba are now 3.82 to 5.26 Å away), and lies 2.1 Å off the site.", "These energies put the crystal 1 meV per atom above its competing phases of other formulas, which is within the functional's error, so it is taken as level with them, which narrows the chemical potentials' range or fixes them.", "At a charge of 0 the defect can capture a hole from the valence-band top, which frees 0.98 eV. The atoms then move, by 4.3 amu^½ Å in mass-weighted distance, and give 0.39 eV to phonons, so the emission peaks at 0.59 eV. Of that relaxation, 0.09 eV is the correction for the cell's size, mostly for the ions' polarisation beyond it. The motion and its forces are only those within the cell. By the forces that set off that motion, the phonons' mean energy is 22 meV, and so the Huang–Rhys factor is 17. That makes the band 0.22 eV wide at half its height in the cold, and 0.34 eV at 300 K. The two states' parabolas cross 0.22 eV up, which is the classical barrier to capture without light. Any error in HSE06's gap passes into these energies. Stiff modes rule the phonons' mean energy, so the Huang–Rhys factor is a lower bound. In our tests in GaN, this method's emission peaks were 0.15 to 0.9 eV too low.", "At a charge of 0 it has moved so far that it is really an interstitial beside a vacancy. Only the nearest neighbours are listed, so longer bonds may be left out."], "on_the_method": {"known_error": "Twenty donors' levels were 0.15 eV from measured ones on average, but the seven deeper than 0.1 eV were 0.4 off and the worst 1.4; formation energies were 0.5 eV off for Schottky and Frenkel pairs, nearly all in halides, and a like calculation of neutral oxygen vacancies was 0.8 eV off."}}, "run_times": {"this_property": ["Our DFT code, r²SCAN single point, 2 runs (10 atoms): 14 s (24 k-points) and 33 s (120 k-points) on 4 vCPUs (AMD EPYC).", "Our DFT code, r²SCAN single point with band energies, 2 runs (10 atoms, 24 k-points): 16 s (bands at 8 k-points) and 36 s (bands at 49 k-points) on 4 vCPUs (AMD EPYC).", "Our DFT code, HSE06 single point with band energies (10 atoms, 48 k-points, bands at 1 k-point): 1.8 min on 32 vCPUs (AMD EPYC).", "Our DFT code, r²SCAN single point with band energies (10 atoms, 48 k-points, bands at 4 k-points): 19 s on 4 vCPUs (AMD EPYC).", "Our DFT code, r²SCAN DFPT Γ-point phonons, permittivity and Born charges with their ground state (10 atoms, 48 k-points, 324-point k-mesh for the density and further k-points of its own for the field's response): 2.6 min on 16 vCPUs (AMD EPYC).", "pydefect, finite-size charge corrections, 13 runs: 2 to 3 s each on 4 vCPUs (AMD EPYC), summing to 29 s.", "Its runs, timed or not, include those on the perfect crystal, and any on an element, but not those behind its hull of competing phases."]}}